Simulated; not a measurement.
{"material": "amorphous SiO₂/largely crystalline HfO₂ with an oxide layer of 50% Dy and 50% La", "family": "dipole layers between amorphous silica and largely crystalline hafnia", "design": {"dopant": "La", "codopant": "Dy", "share": 50}, "added_cations_1e14_per_cm2": {"Dy": 3.63, "La": 3.63}, "method": "Learned potentials made this structure. NEP89 quenched the two films, and PET-MAD relaxed them, and then, with every mass set to 25 u, melted the middle of the stack at 5000 K, held it at 3200 K for 4.5 ps, cooled it to 1400 K in 9 ps and then to 100 K, and relaxed it. r²SCAN in our DFT code at 500 eV (PAW, Γ point, dipole correction) then relaxed it for up to 12 steps, towards 0.12 eV/Å. Atoms tagged 0 stayed where the potentials put them, and those tagged 2 moved as one body. The undoped stacks' and crystalline oxides' values were calculated beforehand in our DFT code, with the same PAW files. A threshold shift is the vacuum step of a blank, which is the same stack with a layer of HfO₂, less this stack's. The learned potential is poor for open 4f shells, so it melted Y in place of Dy, and only the DFT relaxation tells the two apart. There Dy is trivalent, with its 4f electrons held in the core, so their levels are left out of the gap.", "check_against_measurements": "This method missed its check: for six elements, differences between mean shifts were 0.32 V off, where 0.25 was allowed and predicting no change gives 0.44. That supports a large change's direction, and not its size. The other quantities are unchecked. Measured with Dy alone, in other stacks: about −0.25 V from a 1 nm cap, of which an unknown share reached the interface (Van Elshocht et al., Journal of Vacuum Science and Technology B 27, 209, 2009).", "limits": "There is no silicon channel, gate metal or fixed charge, and the layer was put at the interface by hand. The potentials have no explicit long-range electrostatics. PET-MAD's energies favour large dipoles more than r²SCAN's do, so it probably exaggerates differences between layers. The slab's free faces can set its gap. The melt's height is fixed by an assumed volume for each oxide, which the added thickness mostly repeats.", "note": "This is one small glass. Its step scatters from glass to glass by 0.6 to 1.2 V, depending on the layer, so only the mean of many is a prediction. A state's shares are as our DFT code divides it among the atoms, and another division would give other shares.", "caution": "Some of these results are doubtful; see the notes after them.", "zero_of_the_shifts": "The blank only adds HfO₂ to HfO₂, which should shift nothing, yet its vacuum step lies 0.26 ± 0.05 V from that of the stack with no layer, for an unknown cause. So the zero of these shifts is unsure by about that much, and those from the blank were mostly more negative than the measured ones.", "threshold_shift_of_all_cells_V": {"mean": -0.479, "standard_error": 0.073, "cells": 128, "mean_from_the_stack_with_no_layer": -0.215}, "r2SCAN": {"vacuum_step_hafnia_less_silica_eV": 0.052, "slab_gap_eV": 3.496, "highest_filled_state_shares": {"Si": 0.0, "O": 0.95, "Hf": 0.05, "La": 0.0, "Dy": 0.0}, "lowest_empty_state_shares": {"Si": 0.12, "O": 0.65, "Hf": 0.02, "La": 0.11, "Dy": 0.09}, "threshold_shift_V": -1.847, "largest_force_left_eV_per_angstrom": 0.192, "dopants": {"Dy": {"effective_coordination_number": 4.75, "oxygen_bond_angstrom": 2.22, "share_of_its_oxygens_on_Si": 0.32, "share_of_its_oxygens_on_Hf": 0.53}, "La": {"effective_coordination_number": 4.63, "oxygen_bond_angstrom": 2.378, "share_of_its_oxygens_on_Si": 0.25, "share_of_its_oxygens_on_Hf": 0.62}}, "Si_O_Si_bridges": 43, "oxygens_on_one_Si": 10, "O_O_bonds": 0}, "structure_from_the_learned_potentials": {"cell_angstrom": [10.5, 10.5, 29.0], "elements": "Si O O Si O O Si O O O O O O O O O O O Si Si O Si O O O O Si Si O O Si O O Si Si O Si O Si Si O O O O Si Si O O O O O O O Si Si O O O Si Si Si O O Si O O O Si O O O Si O O O O Hf O O O O Hf O O O O Hf O O O O O O Hf O Hf O O Hf O O O O Hf Hf Hf Hf Hf O Hf Hf Hf Hf O Hf Hf Hf O Hf O O O O Hf O Hf O O O O O O O O O O Hf O O Hf O Hf O O La O Dy O O O Dy O La O Dy Dy O O O La O O O La", "tags": "00100110100011011001000010011011101100100111100001101101110010010111010111121121111211222212122221221222112121112122112211122111221212221122211211111111111111111111", "positions_angstrom": [[9.808, 4.388, 5.887], [6.827, 3.411, 7.681], [9.398, 4.934, 15.999], [0.954, 9.727, 6.335], [6.502, 7.398, 5.339], [4.981, 7.009, 9.724], [2.975, 4.494, 9.042], [2.878, 5.903, 8.243], [8.621, 7.501, 9.717], [0.759, 0.532, 5.349], [5.803, 4.938, 5.891], [9.678, 7.114, 7.342], [2.9, 5.282, 13.127], [4.515, 0.919, 11.605], [9.866, 4.404, 7.502], [2.86, 8.273, 9.051], [9.315, 7.587, 16.752], [4.779, 7.23, 7.176], [6.358, 0.833, 6.323], [7.203, 0.673, 10.146], [8.28, 4.0, 5.493], [10.03, 7.358, 5.779], [0.396, 3.266, 5.394], [7.738, 0.859, 7.221], [6.21, 4.269, 10.113], [0.888, 8.255, 5.653], [6.811, 3.658, 6.084], [10.119, 7.039, 10.346], [2.602, 9.838, 11.174], [4.859, 0.7, 7.039], [0.051, 4.461, 8.965], [3.046, 7.366, 11.594], [5.527, 3.183, 12.485], [3.263, 0.778, 7.473], [5.824, 3.246, 8.92], [3.198, 4.794, 10.644], [3.914, 7.117, 8.519], [10.159, 9.804, 7.357], [5.713, 1.537, 12.518], [6.037, 6.415, 6.534], [4.265, 3.652, 8.5], [10.071, 3.963, 12.969], [6.166, 1.761, 9.474], [1.524, 3.766, 8.915], [3.606, 5.85, 11.816], [0.844, 1.93, 6.199], [7.196, 6.24, 7.692], [6.655, 10.052, 5.342], [10.175, 5.834, 5.213], [2.147, 1.928, 11.194], [0.344, 6.014, 9.36], [2.39, 1.992, 6.762], [9.69, 6.264, 11.695], [3.144, 0.806, 10.7], [7.415, 8.677, 5.736], [0.661, 8.224, 10.618], [9.626, 3.997, 10.268], [3.307, 0.851, 9.091], [9.21, 0.554, 7.868], [8.287, 7.394, 8.111], [10.232, 6.318, 16.447], [6.299, 2.237, 5.478], [8.869, 8.301, 5.091], [2.289, 8.4, 10.553], [10.222, 1.77, 7.399], [7.704, 4.71, 12.145], [6.62, 9.698, 10.087], [6.176, 4.435, 11.704], [7.6, 8.695, 7.378], [8.737, 0.655, 9.464], [2.43, 9.941, 7.003], [9.297, 4.665, 11.755], [9.914, 10.173, 15.919], [7.925, 0.064, 18.124], [6.314, 5.33, 20.171], [6.212, 8.934, 23.897], [6.463, 3.968, 18.658], [5.994, 4.279, 16.621], [2.714, 8.936, 23.899], [9.756, 0.15, 20.21], [4.527, 3.154, 18.373], [9.46, 3.198, 14.92], [6.234, 8.833, 13.093], [4.459, 6.531, 21.895], [1.192, 3.296, 18.429], [3.573, 5.546, 17.415], [4.457, 2.533, 23.471], [9.71, 6.495, 23.856], [0.961, 9.255, 22.086], [2.711, 3.682, 23.909], [7.948, 2.747, 18.162], [6.208, 1.24, 23.842], [5.272, 5.775, 12.055], [2.711, 10.37, 22.366], [0.953, 1.285, 21.886], [6.213, 10.371, 22.369], [4.457, 1.28, 21.885], [4.4, 7.121, 15.119], [9.712, 10.375, 22.372], [9.712, 8.938, 23.904], [9.75, 5.307, 20.21], [4.462, 9.253, 22.08], [7.961, 1.284, 21.89], [4.462, 7.787, 23.476], [1.013, 1.649, 19.823], [8.073, 1.353, 19.739], [0.958, 2.533, 23.476], [0.846, 0.917, 16.092], [6.206, 3.682, 23.899], [0.769, 6.74, 19.769], [7.984, 6.578, 19.803], [9.691, 3.932, 18.245], [7.964, 7.787, 23.476], [9.574, 7.853, 19.814], [6.209, 5.122, 22.375], [2.709, 5.122, 22.381], [2.853, 4.274, 18.78], [7.928, 2.06, 14.819], [0.961, 7.789, 23.481], [9.709, 1.242, 23.846], [3.171, 3.296, 15.21], [0.949, 6.471, 15.414], [6.938, 7.887, 18.689], [9.711, 5.125, 22.382], [7.964, 6.533, 21.894], [2.818, 9.685, 18.149], [6.184, 9.422, 16.104], [6.138, 0.005, 20.144], [7.962, 4.007, 22.089], [7.965, 9.256, 22.083], [2.44, 5.542, 20.194], [2.711, 6.494, 23.852], [10.148, 2.529, 16.68], [2.707, 1.24, 23.837], [0.96, 4.008, 22.094], [6.214, 6.491, 23.846], [6.088, 9.652, 18.241], [2.81, 2.66, 20.191], [4.456, 4.004, 22.084], [7.959, 2.536, 23.476], [9.708, 3.684, 23.908], [4.51, 1.578, 19.828], [2.814, 0.091, 20.049], [0.957, 6.536, 21.898], [2.002, 3.099, 13.028], [2.573, 10.291, 16.136], [9.783, 9.3, 18.171], [9.729, 2.639, 19.858], [6.318, 2.522, 20.093], [4.581, 0.638, 17.969], [2.857, 5.604, 15.368], [1.436, 8.304, 18.627], [7.843, 10.291, 14.802], [0.384, 5.759, 17.918], [4.922, 2.516, 16.079], [6.346, 7.936, 11.132], [0.518, 1.927, 14.355], [0.989, 0.501, 18.127], [8.024, 5.31, 18.254], [5.702, 6.66, 16.916], [7.15, 1.149, 11.776], [4.374, 8.47, 18.001], [5.482, 1.085, 14.063], [4.437, 9.221, 14.43]]}, "structure_after_r2SCAN": {"cell_angstrom": [10.5, 10.5, 29.0], "elements": "Si O O Si O O Si O O O O O O O O O O O Si Si O Si O O O O Si Si O O Si O O Si Si O Si O Si Si O O O O Si Si O O O O O O O Si Si O O O Si Si Si O O Si O O O Si O O O Si O O O O Hf O O O O Hf O O O O Hf O O O O O O Hf O Hf O O Hf O O O O Hf Hf Hf Hf Hf O Hf Hf Hf Hf O Hf Hf Hf O Hf O O O O Hf O Hf O O O O O O O O O O Hf O O Hf O Hf O O La O Dy O O O Dy O La O Dy Dy O O O La O O O La", "tags": "00100110100011011001000010011011101100100111100001101101110010010111010111121121111211222212122221221222112121112122112211122111221212221122211211111111111111111111", "positions_angstrom": [[9.808, 4.388, 5.887], [6.827, 3.411, 7.681], [9.139, 4.676, 15.569], [0.954, 9.727, 6.335], [6.502, 7.398, 5.339], [4.964, 6.93, 9.715], [2.97, 4.483, 9.01], [2.878, 5.903, 8.243], [8.682, 7.5, 9.703], [0.759, 0.532, 5.349], [5.803, 4.938, 5.891], [9.678, 7.114, 7.342], [2.769, 5.073, 13.024], [4.331, 1.41, 11.485], [9.866, 4.404, 7.502], [2.886, 8.28, 9.05], [8.988, 7.349, 16.323], [4.779, 7.23, 7.176], [6.358, 0.833, 6.323], [7.125, 0.564, 10.062], [8.28, 4.0, 5.493], [10.03, 7.358, 5.779], [0.396, 3.266, 5.394], [7.738, 0.859, 7.221], [6.181, 4.118, 10.159], [0.888, 8.255, 5.653], [6.811, 3.658, 6.084], [10.216, 7.102, 10.322], [2.905, 9.76, 11.231], [4.859, 0.7, 7.039], [0.07, 4.524, 8.94], [2.978, 7.258, 11.59], [5.796, 3.194, 12.659], [3.263, 0.778, 7.473], [5.806, 3.178, 8.908], [3.169, 4.71, 10.606], [3.914, 7.117, 8.519], [10.159, 9.804, 7.357], [5.653, 1.552, 12.466], [6.037, 6.415, 6.534], [4.265, 3.652, 8.5], [9.926, 3.869, 12.799], [6.128, 1.655, 9.34], [1.512, 3.775, 8.863], [3.534, 5.74, 11.812], [0.844, 1.93, 6.199], [7.196, 6.24, 7.692], [6.655, 10.052, 5.342], [10.175, 5.834, 5.213], [1.77, 1.639, 10.999], [0.423, 6.074, 9.321], [2.39, 1.992, 6.762], [9.852, 6.317, 11.68], [3.059, 0.802, 10.652], [7.415, 8.677, 5.736], [0.722, 8.328, 10.587], [9.574, 4.117, 10.185], [3.31, 0.815, 9.066], [9.21, 0.554, 7.868], [8.287, 7.394, 8.111], [9.922, 6.087, 16.002], [6.299, 2.237, 5.478], [8.869, 8.301, 5.091], [2.368, 8.388, 10.572], [10.222, 1.77, 7.399], [7.676, 5.05, 11.978], [6.581, 9.575, 9.967], [6.182, 4.444, 11.724], [7.6, 8.695, 7.378], [8.7, 0.585, 9.448], [2.43, 9.941, 7.003], [9.269, 4.778, 11.672], [9.921, 9.873, 15.553], [7.771, -0.261, 17.66], [6.168, 4.997, 19.739], [6.069, 8.603, 23.458], [6.322, 3.653, 18.224], [5.792, 3.96, 16.21], [2.571, 8.606, 23.46], [9.623, -0.158, 19.745], [4.385, 2.825, 17.996], [9.242, 2.886, 14.586], [6.25, 8.673, 12.911], [4.315, 6.2, 21.456], [1.044, 3.071, 18.067], [3.454, 5.258, 17.119], [4.314, 2.202, 23.032], [9.567, 6.164, 23.417], [0.817, 8.925, 21.647], [2.567, 3.351, 23.47], [7.822, 2.447, 17.731], [6.065, 0.909, 23.403], [5.181, 5.705, 12.047], [2.568, 10.04, 21.927], [0.81, 0.954, 21.447], [6.069, 10.04, 21.93], [4.313, 0.95, 21.446], [4.09, 6.864, 14.805], [9.568, 10.044, 21.933], [9.569, 8.608, 23.465], [9.615, 4.989, 19.752], [4.318, 8.923, 21.641], [7.818, 0.953, 21.451], [4.319, 7.456, 23.037], [0.858, 1.374, 19.416], [7.931, 1.042, 19.293], [0.815, 2.202, 23.037], [0.773, 0.705, 15.688], [6.062, 3.351, 23.46], [0.615, 6.44, 19.328], [7.827, 6.27, 19.38], [9.539, 3.671, 17.859], [7.82, 7.456, 23.038], [9.424, 7.538, 19.361], [6.066, 4.791, 21.936], [2.566, 4.792, 21.942], [2.738, 3.952, 18.446], [7.768, 1.692, 14.448], [0.818, 7.458, 23.042], [9.565, 0.912, 23.408], [2.8, 3.004, 15.003], [0.626, 6.319, 14.967], [6.717, 7.546, 18.322], [9.567, 4.794, 21.943], [7.821, 6.202, 21.455], [2.675, 9.402, 17.748], [6.023, 9.022, 15.771], [6.006, -0.31, 19.728], [7.818, 3.676, 21.65], [7.821, 8.925, 21.645], [2.29, 5.259, 19.785], [2.568, 6.163, 23.413], [10.046, 2.285, 16.297], [2.563, 0.909, 23.398], [0.816, 3.678, 21.655], [6.07, 6.161, 23.408], [5.934, 9.317, 17.862], [2.669, 2.336, 19.805], [4.313, 3.674, 21.645], [7.816, 2.205, 23.037], [9.565, 3.353, 23.469], [4.381, 1.257, 19.422], [2.694, -0.234, 19.626], [0.813, 6.205, 21.459], [1.786, 2.921, 12.796], [2.516, 10.087, 15.695], [9.686, 9.027, 17.76], [9.573, 2.337, 19.444], [6.193, 2.198, 19.656], [4.452, 0.335, 17.549], [2.518, 5.41, 15.196], [1.284, 8.017, 18.184], [7.77, 9.909, 14.6], [0.162, 5.528, 17.438], [4.62, 2.212, 15.782], [6.462, 7.778, 11.041], [0.278, 1.636, 13.941], [0.897, 0.247, 17.708], [7.854, 5.018, 17.82], [5.56, 6.35, 16.5], [7.0, 1.031, 11.665], [4.197, 8.178, 17.592], [5.228, 0.9, 13.884], [4.254, 8.993, 14.204]]}, "notes_on_the_results": {"known_limit": "Where our DFT code holds a lanthanide's 4f shell in the core, it uses pslibrary's PAW files with an added f projector. That projector was set by agreement with VASP, so a repeat in VASP isn't wholly independent. "}, "run_times": ["melt and quench of 2 cells with the learned potential PET-MAD, 64 runs (164 atoms): 2,774 to 5,912 s each on 4 vCPUs (AMD EPYC, Intel Xeon).", "r²SCAN relaxation in our DFT code, 128 runs (164 atoms): 111 to 2,070 s each on 16 vCPUs (AMD EPYC, Intel Xeon).", "HSE06 single point in our DFT code, 4 runs (164 atoms): 469 to 1,177 s each on 16 vCPUs (AMD EPYC, Intel Xeon)."]}